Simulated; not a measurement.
{"formula": "Cs5Ce2F12", "space_group": "C2/m", "property": "relaxed structure and formation energy", "method": {"name": "r²SCAN+U (U = 1 eV on Ce)", "program": "dft", "known_error": "On oxides and halides of Ce and uranium in our tests, it missed measured formation enthalpies by 0.04 eV per atom on average."}, "notes": ["The hull is built from a list of measured and predicted phases of these elements, in the same method. Most of those were relaxed by a learned potential and then loosely by DFT, which in a few left the potential's cell as it was.", "The energies of the metals with a U, and of O₂, F₂ and Cl₂, each have a shift that is fitted to measured formation enthalpies.", "In our tests on fluorides of Cr and Co, the method favoured the metal's higher valence by about 0.2 eV per metal atom, which bears on the energy above the hull.", "A label such as Cs1 counts that element's sites, in the structure's order.", "The formation energy is relative to bcc Cs, Ce's fitted energy and F₂'s fitted energy.", "The electrons with a U may settle in several states, and this is the lowest that a search found in this cell. The moment on Ce is the spin alone, without the orbital moment, which opposes the spin and is usually larger.", "r²SCAN+U can choose the wrong magnetic order, or give one to a crystal that really has none."], "caution": "Some of these results are doubtful; see the notes after them.", "values": {"formation_energy_eV_per_atom": -3.58, "energy_above_hull_meV_per_atom": 11, "band_gap_eV": 0.0, "states_at_fermi_level_per_eV_per_atom": 0.54, "unenhanced_sommerfeld_coefficient_mJ_per_K2_per_mol_of_atoms": 1.28, "density_g_per_cm3": 4.66, "volume_Å3_per_atom": 21.97, "magnetic_order": "ferromagnetic", "kind_of_order_is_decided_in_this_method": false, "net_moment_μB_per_formula_unit": 1.0, "dimensions_of_bonding": 3, "is_polar": false, "nearest_neighbours_Å": {"Ce–F": 2.27, "Cs–F": 2.78}, "neighbours": {"Cs1": "6 F (2 at 2.78 and 4 at 3.17 Å, the nearest two 180° apart)", "Cs2": "10 F at 2.82 to 3.45 Å", "Cs3": "9 F (7 at 2.82 to 3.27 and 2 at 3.70 Å) and 1 Cs at 3.70 Å", "Ce": "8 F at 2.27 to 2.40 Å", "F1 and F2": "2 Ce at 2.39 to 2.40 Å (118° apart) and 2 Cs at 2.78 to 2.94 Å", "F3": "1 Ce at 2.31 Å and 5 Cs at 3.13 to 3.45 Å", "F4": "1 Ce at 2.27 Å and 4 Cs (3 at 3.03 to 3.23 and 1 at 3.70 Å)"}, "lowest_mixture_of_other_formulas": [{"formula": "Cs3CeF7", "space_group": "Cm", "share_of_atoms": 0.579, "formation_energy_eV_per_atom": -3.502, "structure_is_by_analogy": true}, {"formula": "Cs2CeF5", "space_group": "Pnma", "share_of_atoms": 0.421, "formation_energy_eV_per_atom": -3.714, "structure_is_from": "Alexandria"}], "energy_above_that_mixture_meV_per_atom": 11}, "structure": {"cell": {"a": 14.196, "b": 8.219, "c": 7.957, "beta": 115.92}, "sites": [["Cs", "2a", 0, 0, 0], ["Cs", "4i", 0.2446, 0, 0.4603], ["Cs", "4i", 0.3538, 0, 0.9758], ["Ce", "4h", 0, 0.2492, 0.5], ["F", "4i", 0.0195, 0, 0.3632], ["F", "4i", 0.4135, 0, 0.3632], ["F", "8j", 0.0578, 0.3015, 0.2758], ["F", "8j", 0.17, 0.2005, 0.6978]], "relaxed_in": "r²SCAN+U (U = 1 eV on Ce)", "before_relaxation": {"source": "a calculated one from the Alexandria database", "space_group": "C2/m", "cell": {"a": 14.61, "b": 8.353, "c": 7.403, "beta": 108.89}, "sites": [["Cs", "2a", 0, 0, 0], ["Cs", "4i", 0.2464, 0, 0.3899], ["Cs", "4i", 0.3265, 0, 0.9364], ["Ce", "4h", 0, 0.2489, 0.5], ["F", "4i", 0.0566, 0, 0.4074], ["F", "4i", 0.4349, 0, 0.3415], ["F", "8j", 0.1076, 0.2975, 0.3368], ["F", "8j", 0.125, 0.1987, 0.774]]}}, "notes_on_the_results": {"notes": ["DFT reaches this structure both by itself and after a learned potential has taken the relaxation's first steps. No distortion of lower symmetry was looked for, except any that an order of spins or orbitals brings, so the crystal may be unstable against one.", "The states at the Fermi level are averaged over about 0.1 eV. Its bands overlap so little that this average may be what gives it most of them, so they and the Sommerfeld coefficient are only rough.", "The crystal's relaxation moved far from the starting structure.", "Through its 8 F, Ce shares edges with 2 Ce. That count leaves out Cs.", "Another structure of this formula, one from Alexandria in space group C2/m too, lies 4 meV per atom above the crystal, which counts as a tie, and has nearly the same volume.", "The magnetic order is undecided, since the lowest states are too close to rank with confidence.", "Occupations of the f shells' natural orbitals, out of 1 for each spin, with U = 1 eV on Ce: Ce, majority 0.51, 0.06, 0.05, 0.03, 0.02 × 3 and minority 0.05, 0.04, 0.03, 0.02 × 3, 0.01.", "Any gap is under 0.05 eV, as the valence and conduction bands touch or nearly do. They are at most 0.02 eV apart.", "The crystal comes out as a metal with its U, which suits insulators: a U favours moments, and an order of charges or orbitals that would open a gap can be missed."]}, "run_times": {"relaxation_and_ground_state": ["The learned potential PET-MAD, first guess at the structure, which DFT may not use (19 atoms): 16 s on 4 vCPUs (Intel Xeon).", "r²SCAN+U single point, 7 runs (19 atoms): from 44 s (16 k-points, spin-polarised, light settings) to 1.7 min (24 k-points, spin-polarised) on 4 vCPUs (Intel Xeon), summing to 8.7 min.", "r²SCAN+U single point, 24 runs (spin-polarised): from 13 s to 4.0 min (both of those: 19 atoms, 48 k-points, light settings) on 16 vCPUs, summing to 20 min.", "r²SCAN+U search for the lowest filling of the orbitals, 3 runs (19 atoms, 6 k-points, spin-polarised, light settings): 18 to 34 s each on 4 vCPUs, summing to 80 s.", "r²SCAN+U relaxation, 6 runs (spin-polarised): from 51 s (19 atoms, 48 k-points, 4 steps) to 24 min (38 atoms, 64 k-points, 24 steps) on 16 vCPUs (AMD EPYC), summing to 43 min.", "r²SCAN+U single point with band energies, 2 runs (19 atoms, 216 k-points, spin-polarised): 53 s (bands at 10 k-points) and 1.7 min (bands at 151 k-points) on 16 vCPUs (AMD EPYC).", "Together these used 18 vCPU-hours."]}}